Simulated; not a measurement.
{"formula": "CaPdPt2", "space_group": "R-3m", "property": "Bader charges", "method": {"name": "r²SCAN, with Bader's analysis of the density", "program": "our DFT code", "known_error": "In our tests on over 100 crystals, our DFT code's and VASP's mean charges of an element differed by 0.01 e in the median, and by about 0.3 e at most, in perchlorates, where our DFT code's match a calculation with all the electrons."}, "notes": ["Sites are numbered by element in the order of the structure's list, and are given only where an element's atoms differ by 0.05 e or more.", "A Bader charge is not an oxidation state: in a salt it's usually smaller, and in an alloy it also counts how the atoms share the space.", "Our own script averages the atoms' charges, and gives any maximum of the density on a bond between two like atoms of a non-metal or metalloid to those atoms.", "Electrons between the atoms, as in an electride, count as an atom's unless the density has a maximum there.", "The values leave out spin–orbit coupling."], "structure": {"cell": {"a": 5.358, "c": 26.495}, "sites": [["Ca", "3a", 0, 0, 0], ["Ca", "6c", 0, 0, 0.1405], ["Pd", "3b", 0, 0, 0.5], ["Pd", "6c", 0, 0, 0.3325], ["Pt", "18h", 0.1653, 0.8347, 0.2486]], "relaxed_in": "r²SCAN", "starting_structure": "a calculated one from the Open Quantum Materials Database"}, "values": {"mean_charges_e": {"Ca": 1.44, "Pd": -0.24, "Pt": -0.6}, "charges_of_unlike_sites_e": {"Ca1": 1.49, "Ca2": 1.42, "Pd1": -0.33, "Pd2": -0.19}, "mean_basin_volumes_Å3": {"Ca": 13.0, "Pd": 17.9, "Pt": 21.1}}, "ground_state": {"method": "r²SCAN", "program": "our DFT code", "energy_above_hull_meV_per_atom": 5, "magnetic_order": "none"}, "run_times": {"this_property": ["Our DFT code, r²SCAN single point with Bader charges (12 atoms, 500 k-points): 41 s on 4 vCPUs (AMD EPYC)."]}}